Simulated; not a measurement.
{"fragment": "Al(CH3CH(CH2)CH3)Cp", "formula": "AlC9H14", "abbreviations": {"CH3CH(CH2)CH3": "isobutyl, C4H9", "Cp": "cyclopentadienyl, C5H5"}, "face": "NiAl(110)", "about": "Part of a network of reactions for the thermal atomic layer deposition of NiAl on itself. The slab was cut from the crystal at rev-vdW-DF2's lattice (a = 2.881 Å), and is 6.2 Å thick, with its lowest 50% of atoms held and Al and Ni outermost. In rev-vdW-DF2 it had the lowest surface energy of 8 endings of 5 low-index faces that aren't polar, each in its smallest cell, at chemical potentials midway between those of the film's equilibria with its two neighbouring solids. In rev-vdW-DF2's tests of this slab with Cl, CO and an adatom, a finer k-mesh than the energies' moved an energy of adsorption by up to 0.02 eV (1.2%), a wider cell (where the site was the same) by 0.01 eV (1.1%), and more held layers by 0.04 eV (2.9%), where the percentages are of those energies' mean size.", "method": "Plane-wave PAW DFT. rev-vdW-DF2 made the structures and vibrations, from starts that learned potentials proposed, and r²SCAN+rVV10, optB88-vdW and RPBE are single points on those structures. optB88-vdW is close kin to rev-vdW-DF2, so their agreement shows little, and RPBE has no dispersion, so it binds large fragments too weakly. A star marks what is adsorbed. Each fragment is alone in its cell on a clean face, where a film that grows is crowded and rough. Energies are electronic, with no zero-point energy unless they say so. The slab is Al56Ni56, with its lowest 56 atoms held, in a cell of 1.64 nm² by 25 Å, with a dipole correction. Its k-mesh is 2×2 shifted for structures and 3×3 for energies, which are extrapolated from a Gaussian smearing of 0.2 eV. Each energy had a search for lower electronic states. rev-vdW-DF2's also tested for a magnet, and the other methods have spin only where it found one. Free molecules and solids were relaxed in rev-vdW-DF2 too, in cells and meshes of their own, and each method has one cutoff for them and the slab. Atoms count as bonded within 1.22 times the sum of their covalent radii plus 0.1 Å, and hollows of different stacking aren't told apart. Wavenumbers are with the slab held still, so by the reduced mass the stretch of a bond to one of its atoms is too low, by up to about half where that atom is much the lighter.", "search": "The learned potential PET-MAD relaxed 112 starts, which were made by docking it at random sites. It then tried 96 changes to the lowest. Another learned potential relaxed 144 more starts. DFT relaxed 4 of the proposed structures.", "known_errors": ["Against 9 binding energies of H, O and small molecules on Ru, Rh and Ir, derived from measurements, the mean absolute error was 0.33 eV (29% of the mean size) in rev-vdW-DF2, 0.49 (43%) in r²SCAN+rVV10, 0.33 (29%) in optB88-vdW and 0.29 (25%) in RPBE. In rev-vdW-DF2, all of them were too strong. RPBE's error is mostly that of NH₃ and two alkanes, which it binds too weakly or not at all. In rev-vdW-DF2, 7 differences between them of over 0.2 eV (0.61 on average) were 25% off, and 100% had the right sign. So rev-vdW-DF2 missed our pass mark (0.2 eV and 25%, with differences under 50% off and 85% right in sign). Trends between faces are barely tested. No measured case had a halogen, a precursor or a large ligand, or was on Mo or a compound.", "In all 26 whole reactions that were checked against tabulated enthalpies (of metal halides, carbonyls and RuO₄), all four methods put the way from the gaseous precursor to the film too far uphill, by a mean 1.6 to 1.9 eV a molecule (47% to 57% of the mean size). Their spread doesn't show this error, and how it's shared among the steps is unknown.", "A random 75 early fragments were searched again, about three times as hard and from another seed. In rev-vdW-DF2 that found a state over 0.1 eV lower (3% of a mean formation energy) in 6 of them, by at most 0.8 eV. The larger ones among them had had about 50 to 65 starts on PET-MAD, where later ones have 112."], "formation_energy_eV": {"reaction": "Al(solid) + 9 CH4(g) → Al(CH3CH(CH2)CH3)(Cp)* + 11 H2(g)", "rev-vdW-DF2": 7.0, "r²SCAN+rVV10": 7.94, "optB88-vdW": 6.78, "RPBE": 9.55, "range": "2.77 eV, 35% of their mean size (1.16 eV without RPBE)", "signs": "agree"}, "in_rev-vdW-DF2": {"bonded": "Al to 2 Al and 2 Ni", "bonds_to_the_slab_Å": {"Al1–Ni(s)": [2.45, 2.56], "Al1–Al(s)": [2.82, 2.99]}, "own_bonds_Å": {"Al1–C2": 2.02, "C2–C5": 1.53, "C5–C7": 1.53, "C5–C11": 1.53, "Al1–C15": 2.52, "Al1–C17": 2.14, "C15–C17": 1.45, "C17–C19": 1.44, "C19–C21": 1.4, "C15–C23": 1.4, "C21–C23": 1.42}, "bader_charge_e": 0.41, "bader_charges_e": {"Al1": 1.79, "C2": -0.67, "C5": 0.07, "C7": 0.02, "C11": 0.01, "C15": -0.13, "C17": -0.45, "C19": -0.13, "C21": -0.08, "C23": -0.07}, "work_function_eV": {"clean": 4.87, "with_it": 4.55}, "d_band_centre_of_the_bonded_atoms_when_clean_eV": -1.54, "largest_move_of_a_slab_atom_Å": 0.14, "wavenumbers_cm-1": "29 44 54 63 72 78 90 102 117 126 165 187 199 241 271 331 356 379 410 584 590 598 638 718 745 756 801 813 818 842 874 894 931 939 979 989 996 1040 1046 1055 1108 1145 1152 1182 1233 1290 1300 1319 1343 1356 1361 1382 1403 1430 1435 1436 1447 1451 2787 2872 2910 2918 2923 2965 2985 2991 2991 3061 3068 3112 3120 3128", "poses_and_their_eV_above_it_on_the_structures_mesh": [["Al to 2 Al and 2 Ni", 0.0], ["Al to 1 Al and 1 Ni", 0.06]], "structure_Å": "Al1 0.00 0.00 1.96; C2 0.87 -1.39 3.13; H3 0.93 -0.92 4.14; H4 1.92 -1.50 2.80; C5 0.24 -2.78 3.29; H6 0.18 -3.24 2.28; C7 1.11 -3.71 4.14; H8 0.67 -4.71 4.21; H9 2.11 -3.81 3.70; H10 1.23 -3.31 5.16; C11 -1.19 -2.69 3.84; H12 -1.18 -2.22 4.84; H13 -1.84 -2.09 3.19; H14 -1.64 -3.69 3.94; C15 0.33 1.88 3.61; H16 1.20 1.44 4.08; C17 -0.96 1.24 3.42; H18 -1.32 0.40 4.02; C19 -1.83 2.23 2.84; H20 -2.90 2.10 2.67; C21 -1.09 3.41 2.67; H22 -1.48 4.35 2.29; C23 0.24 3.19 3.12; H24 1.04 3.92 3.11; Al(s) 1.01 -1.63 -0.11; Al(s) -1.44 1.79 0.04; Ni(s) 0.90 0.89 -0.14; Ni(s) -1.33 -0.70 -0.12"}, "run_times": ["a search for a fragment's poses with the learned potential PET-MAD (136 atoms): 1,981 s on 16 vCPUs (Intel Xeon).", "relaxations with a learned potential, and not DFT (136 atoms): 30 s on one shared H100.", "rev-vdW-DF2 relaxation of a slab, 5 runs (112 to 136 atoms): 39 to 605 s each on 16 vCPUs (AMD EPYC, Intel Xeon).", "rev-vdW-DF2 single point on a slab, with a search for lower electronic states, 3 runs (112 to 136 atoms): 30 to 582 s each on 16 vCPUs (AMD EPYC).", "r²SCAN+rVV10 single point on a slab, with a search for lower electronic states, 2 runs (112 to 136 atoms): 181 to 402 s each on 16 vCPUs (AMD EPYC).", "optB88-vdW single point on a slab, with a search for lower electronic states, 2 runs (112 to 136 atoms): 49 to 126 s each on 16 vCPUs (AMD EPYC).", "RPBE single point on a slab, with a search for lower electronic states, 2 runs (112 to 136 atoms): 39 to 100 s each on 16 vCPUs (AMD EPYC).", "rev-vdW-DF2 force constants of an adsorbate by finite differences in the DFT code, 4 runs (136 atoms): 1,318 to 1,976 s each on 16 vCPUs (AMD EPYC)."]}